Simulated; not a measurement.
{"formula": "CeOs4As12", "space_group": "Im-3", "property": "altermagnetism and spin splitting", "method": {"name": "r²SCAN", "program": "dft", "known_error": "Its classing of a given order agreed with a second analysis for all 137 antiferromagnets in our tests, so it is as sure as the calculated order and structure."}, "notes": ["In the calculated order, spins are opposed in all of the Ce–Ce pairs at 7.41 Å and in none at 8.56 Å. The real crystal's pattern can be another.", "The values leave out spin–orbit coupling.", "The remaining notes are on the crystal's structure and ground state.", "r²SCAN leaves the 4f electron of trivalent Ce at the Fermi level, which can make an insulator a metal. A partly filled 4f shell has several states in r²SCAN, and a calculation can end in one that is up to 0.1 eV per atom above the lowest.", "r²SCAN can give a metal moments that are too large, or that the real one lacks, and can choose the wrong order."], "structure": {"cell": {"a": 8.557}, "sites": [["Ce", "2a", 0, 0, 0], ["Os", "8c", 0.25, 0.25, 0.25], ["As", "24g", 0, 0.1488, 0.3476]], "relaxed_in": "r²SCAN", "starting_structure": "a calculated one from the Materials Project"}, "values": {"is_altermagnet": false, "largest_spin_moment_within_a_sphere_μB": 0.73}, "ground_state": {"method": "r²SCAN", "program": "dft", "energy_above_hull_meV_per_atom": 0, "magnetic_order": "antiferromagnetic"}, "notes_on_the_results": {"notes": ["It isn't an altermagnet, since a translation takes one spin's atoms to the other's, which makes the two spins' bands the same at every k-point. None of the orders that were searched is one.", "The remaining notes are on the crystal's structure and ground state.", "Spin–orbit coupling takes the ground state's density of states at the Fermi level from 0.15 to 0.28 per eV per atom."]}}